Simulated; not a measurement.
{"formula": "Y4Rh2Cu", "space_group": "R-3m", "property": "orbital make-up of the electronic states", "method": {"name": "r²SCAN, with Löwdin's projections of the states", "program": "our DFT code", "known_error": "In our tests on 61 crystals, our DFT code and VASP agreed within 0.05 eV on a centre and 1 point on a share nine times in ten, but another choice of orbitals often changes a share by 10 to 60% of itself, and typically moves a centre by 0.1 eV, or by 0.3 for an early metal's d and 0.7 for a metal's p."}, "notes": ["Our DFT code projects the states on free atoms' orbitals, made orthogonal by Löwdin's method, and our own script averages over energy, so counts and shares are approximate.", "A shell's centre is the mean energy of the middle 80% of its filled states, over all its element's atoms, and its marks are the means around their 10% and 90% points. Its count includes its share of the bonds, so a formally empty shell has one too.", "Energies are from the Fermi level, and states are counted down to −12 eV, or −17 for Y 4d. A shell may have gaps between its marks, so its centre is a mean and needn't be a level. Weight in a distant band can pull a mark far out, and the centre too.", "Densities of states are of both spins, and are converged to about 5%, except beside narrow peaks and in dips. Those at the Fermi level are averaged over about 0.1 eV, so beside a steep edge they take in its tail.", "The rest of the states lies in shells that aren't named, such as most elements' outer s, or in no orbital, as between the atoms. Most metals' empty p shells aren't projected on, so their neighbours' counts and shares take in part of that weight.", "The d shell of Y is wide enough to take in part of the neighbours' states, so its weight in the filled states and at the Fermi level can be too high."], "structure": {"cell": {"a": 4.832, "c": 23.63}, "sites": [["Y", "6c", 0, 0, 0.1262], ["Y", "6c", 0, 0, 0.3766], ["Rh", "6c", 0, 0, 0.2515], ["Cu", "3a", 0, 0, 0]], "relaxed_in": "r²SCAN", "starting_structure": "a calculated one from the Alexandria database"}, "values": {"filled_shells": {"Y 4d": {"electrons_per_atom": 2.0, "centre_eV": -2.09, "lower_mark_eV": -3.7, "upper_mark_eV": -0.3}, "Rh 4d": {"electrons_per_atom": 8.4, "centre_eV": -2.59, "lower_mark_eV": -3.3, "upper_mark_eV": -2.0}, "Cu 3d": {"electrons_per_atom": 9.7, "centre_eV": -3.33, "lower_mark_eV": -3.7, "upper_mark_eV": -2.4}}, "states_at_the_fermi_level_per_eV_per_atom": 0.68, "mean_states_per_eV_per_atom_in_ranges_from_the_fermi_level": {"−1.5 to 0 eV": 0.47, "−0.3 to 0 eV": 0.61, "0 to 0.3 eV": 0.75, "0 to 1.5 eV": 0.87}, "shares_at_the_fermi_level_percent": {"Y 4d": 63, "Rh 4d": 9, "Cu 3d": 2, "the rest": 25}, "states_at_the_fermi_level_per_eV_per_atom_of_its_element": {"Y 4d": 0.76, "Rh 4d": 0.23, "Cu 3d": 0.11}}, "ground_state": {"method": "r²SCAN", "program": "our DFT code", "energy_above_hull_meV_per_atom": 50, "magnetic_order": "none"}, "notes_on_the_results": {"notes": ["Within 1.5 eV of the Fermi level the density of states, per eV and atom and averaged over about 0.1 eV, is highest (1.24) at the upper end of that range. Within 1.5 eV of the Fermi level it is lowest (0.29) at −0.75 eV."]}, "run_times": {"this_property": ["Our DFT code, r²SCAN single point with density of states (7 atoms, 9×9×9 k-mesh, 16×16×16 k-mesh for the density of states): 24 s on 16 vCPUs (AMD EPYC)."]}}